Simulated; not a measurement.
{"formula": "CuGaTe2", "space_group": "I-42d", "property": "relaxed structure and ground state", "method": {"name": "PBE", "program": "dft", "in_general": "The crystal is relaxed with density functional theory in a plane-wave PAW code, using PBE, a GGA functional, with spin. DFT starts from a learned potential's guess (PET-MAD or PET-OMat) where that lies near the starting structure, and from the starting structure too where the guess goes far. A few collinear magnetic orders are tried wherever a moment survives, and the relaxation keeps the starting symmetry unless such an order lowers it. All this is at 0 K, for perfectly ordered crystals, without zero-point energy, spin–orbit coupling, a Hubbard U or long-range dispersion forces.", "caveats": ["Spin–orbit coupling, which is left out, may narrow or close this gap. In our tests on 257 tellurides, pooled over methods from PBE and r²SCAN to hybrids and G₀W₀, it took 0.2 eV off the gap in the median, and up to 0.6."]}, "structure": {"cell": {"a": 6.094, "c": 12.169}, "sites": [["Cu", "4a", 0, 0, 0], ["Ga", "4b", 0, 0, 0.5], ["Te", "8d", 0.2369, 0.25, 0.125]], "relaxed_in": "PBE", "starting_structure": "a calculated one from the Materials Project", "before_relaxation": {"space_group": "I-42d", "cell": {"a": 6.025, "c": 12.025}, "sites": [["Cu", "4a", 0, 0, 0], ["Ga", "4b", 0, 0, 0.5], ["Te", "8d", 0.2386, 0.25, 0.125]]}}, "values": {"volume_Å3_per_atom": 28.25, "density_g_per_cm3": 5.71, "formation_energy_eV_per_atom": -0.28, "band_gap_eV": 0.17, "least_direct_gap_eV": 0.17, "magnetic_order": "none"}, "measured": ["Measured at an unlisted temperature: a = 5.994 Å and c = 11.910 Å (Hahn et al., Zeitschrift für anorganische und allgemeine Chemie 271, 153, 1953; COD 1542204). The relaxed volume is 5.6% larger. Only the cell is compared, since that entry's coordinates are uncertain."], "notes_on_the_results": {"notes": ["Relaxed CuGaTe₂: space group I-42d, 8 atoms in the primitive cell, 28.25 Å³ per atom, 5.71 g/cm³", "Neighbours: Cu has 4 Te at 2.59 Å [CuTe₄ tetrahedron]. Ga has 4 Te at 2.68 Å [GaTe₄ tetrahedron]. Te has 2 Cu at 2.59 Å and 2 Ga at 2.68 Å.", "Formation energy: −0.280 eV per atom, from fcc Cu (space group Fm-3m), α-Ga (space group Cmce) and trigonal Te (space group P3_121).", "Magnetism: no moments survive from a start with parallel spins.", "Band gap (PBE): 0.17 eV, direct, at Γ. Spin–orbit coupling, which is left out, may narrow or close this gap. In our tests on 257 tellurides, pooled over methods from PBE and r²SCAN to hybrids and G₀W₀, it took 0.2 eV off the gap in the median, and up to 0.6."]}, "run_times": {"this_calculation": ["PBE single point, 5 runs (8 atoms): from 3 s (75 k-points, light settings) to 16 s (75 k-points, spin-polarised) on 4 vCPUs (AMD EPYC), summing to 40 s.", "PBE relaxation (8 atoms, 5×5×5 k-mesh, 5 steps): 35 s on 4 vCPUs (AMD EPYC).", "PBE single point with band energies, 3 runs (8 atoms, 5×5×5 k-mesh): from 6 s (bands at 3 k-points) to 21 s (bands at 70 k-points) on 4 vCPUs (AMD EPYC), summing to 34 s.", "Together these used 7.3 vCPU-minutes."]}}